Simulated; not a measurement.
{"formula": "USbAs", "space_group": "P4/nmm", "property": "magnetic ground state among collinear orders", "method": {"name": "r²SCAN", "program": "dft", "known_error": "On compounds of Ce, Yb and the actinides in our tests, it told rightly whether a magnet has a net moment or is an antiferromagnet in 29 of 41, and gave moments to 30 of 43 that have no magnetic order."}, "notes": ["The moments are spins alone, and a site's is that within a sphere whose radius is about 0.4 of its atom's shortest bond.", "The values with spin–orbit coupling rest on a further run, with no atom moved and the spins started along c. All the others leave it out.", "A partly filled 5f shell has several states in r²SCAN, and a calculation can end in one that is up to 0.1 eV per atom above the lowest, with another gap and another ranking of the magnetic orders. In our tests, r²SCAN's volumes for metals with moments on uranium ran from 4% too small to 7% too large.", "The moments on uranium are the spins alone, without the orbital moment, which opposes the spin and is usually as large or larger. The real moments on uranium, and their order, may be quite different, and in many such metals they vanish.", "The fillings of the 5f orbitals in these states weren't compared, so some of the difference between them may not be a coupling of the spins.", "DFT can miss strong correlation in the 5f bands of uranium, so the real states at the Fermi level may be quite different.", "r²SCAN can give a metal moments that are too large, or that the real one lacks, and can choose the wrong order."], "caution": "Some of these results are doubtful; see the notes after them.", "structure": {"origin_choice": 2, "cell": {"a": 4.16, "c": 8.615}, "sites": [["U", "2c", 0.25, 0.25, 0.3025], ["Sb", "2a", 0.75, 0.25, 0], ["As", "2c", 0.25, 0.25, 0.6398]], "relaxed_in": "r²SCAN", "starting_structure": "a measured one from the Crystallography Open Database"}, "values": {"magnetic_order": "antiferromagnetic", "kind_of_order_is_decided_in_this_method": true, "net_moment_μB_per_formula_unit": 0.0, "site_moments_μB": {"U": [2.11, -2.11], "Sb": [0.04, -0.04], "As": [0.03, -0.03]}, "with_spin_orbit": {"sizes_of_spin_moments_μB": {"U": 1.9}}, "without_it_on_the_same_k_points": {"sizes_of_spin_moments_μB": {"U": 2.1}}, "list_of_orders_from_another_structure_or_filling": [{"order": "the ground state's order (spins opposed in half of the U–U pairs at 4.16 Å, half at 4.51 Å and half at 5.97 Å)", "energy_meV_per_magnetic_atom": -102}, {"order": "spins opposed in none of the U–U pairs at 4.16 Å, none at 4.51 Å and all at 5.97 Å", "energy_meV_per_magnetic_atom": -8.6}, {"order": "spins opposed in none of the U–U pairs at 4.16 Å, all at 4.51 Å and all at 5.97 Å", "energy_meV_per_magnetic_atom": -8.3}, {"order": "parallel spins", "energy_meV_per_magnetic_atom": 0}, {"order": "spins opposed in all of the U–U pairs at 4.16 Å, half at 4.51 Å and half at 5.97 Å", "energy_meV_per_magnetic_atom": 8.6}]}, "ground_state": {"method": "r²SCAN", "program": "dft", "energy_above_hull_meV_per_atom": 23}, "notes_on_the_results": {"notes": ["By their coarse meshes of k-points, the list's energies can be several meV off.", "Spins are opposed in half of the U–U pairs at 4.16 Å and in half at 4.50 Å. The spins form (100) layers 2.1 Å apart, two up and two down.", "This is the lowest state found from seven collinear starts. The list's distances and energies, per U, are from rougher runs with fewer k-points, on the structure to which parallel spins first relaxed. With the two compared states relaxed and with the full k-points, this state lies 23 meV per U below parallel spins. The list leaves out further states, from +24 up.", "Parallel spins gain 82 meV per U by a distortion that changes the crystal's symmetry, to which an opposed order led, and the comparison allows for that. Much of that gain may come from another filling of the f orbitals, and not from the atoms' moves.", "In its magnetic order, a distortion strains the crystal by up to 0.8% and shifts atoms by up to 0.05 Å, which is averaged out in the structure that is given.", "The list is from before parallel spins gained 82 meV per U, so its differences hold much of that gain, and aren't couplings of the spins."]}}